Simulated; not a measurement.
{"formula": "C10H16CdN2O4S4", "space_group": "P-1", "property": "dielectric response", "method": {"name": "r²SCAN perturbation theory for the field, and r²SCAN+rVV10 finite displacements for the vibrations, at 0 K", "program": "dft"}, "notes": ["Harmonic stretches of bonds to H lie several per cent above the real ones.", "Any group that turns in the real crystal, and would add to the static permittivity, is held here in one orientation.", "The indices and the reflectance, at normal incidence, hold well below the gap and above the vibrations, and the polarisability is by Clausius and Mossotti's relation. A single permittivity is a mean over directions, and the single index and the reflectance follow from the mean electronic permittivity. The principal indices are listed lowest first, and the birefringence is their spread.", "Tensors have x along a and y in the plane of a and b, and a Born tensor is that of the atom at its site's listed position, with a row for each direction of the field. An element's sites are numbered in the structure's order.", "The listed frequencies are harmonic, at Γ and transverse, with each degenerate set given once. Stability away from Γ wasn't calculated.", "The remaining notes are on the crystal's structure and ground state.", "The gap in r²SCAN+rVV10 is typically 20 to 30% too narrow, by our tests."], "values": {"static_permittivity": 4.44, "electronic_permittivity": 2.77, "ionic_permittivity": 1.66, "refractive_index": 1.67, "principal_refractive_indices": [1.606, 1.618, 1.768], "birefringence": 0.162, "reflectance_below_the_gap": 0.062, "electronic_polarisability_Å3_per_formula_unit": 34.8, "static_permittivity_tensor": [[5.18, -0.11, -0.43], [-0.11, 3.88, -0.29], [-0.43, -0.29, 4.25]], "electronic_permittivity_tensor": [[3.1, 0.04, 0.1], [0.04, 2.61, 0.02], [0.1, 0.02, 2.61]], "born_charges_e": [{"site": "N", "mean": -1.34, "tensor": [[-2.6, -0.37, -0.67], [-0.32, -0.66, -0.19], [-0.49, -0.13, -0.76]]}, {"site": "H1", "mean": 0.05, "tensor": [[0.08, 0, -0.13], [0.01, 0.09, 0], [-0.05, -0.01, -0.03]]}, {"site": "H2", "mean": 0.15, "tensor": [[0.12, -0.07, 0.02], [-0.03, 0.1, -0.02], [-0.02, 0.02, 0.23]]}, {"site": "H3", "mean": 0.06, "tensor": [[0.12, -0.06, -0.02], [0.01, -0.07, 0.06], [-0.02, 0.07, 0.13]]}, {"site": "H4", "mean": 0.01, "tensor": [[0.1, 0.01, 0], [-0.03, 0.01, -0.04], [-0.06, -0.03, -0.09]]}, {"site": "H5", "mean": 0.07, "tensor": [[0.03, 0.02, 0.04], [-0.01, 0.04, -0.06], [0, -0.07, 0.14]]}, {"site": "H6", "mean": 0.03, "tensor": [[-0.08, 0.08, 0.01], [0.06, 0.07, 0.01], [0.05, 0.01, 0.09]]}, {"site": "H7", "mean": 0.03, "tensor": [[0.03, 0.04, 0], [0.05, 0.11, -0.02], [-0.01, -0.06, -0.03]]}, {"site": "H8", "mean": 0.06, "tensor": [[0.04, 0, 0.02], [-0.02, 0.09, 0.05], [0.02, 0.02, 0.05]]}, {"site": "Cd", "mean": 2.66, "tensor": [[3.39, -0.41, -0.01], [0.05, 2.36, -0.05], [0.04, -0.29, 2.24]]}, {"site": "C1", "mean": -0.24, "tensor": [[-0.28, -0.01, 0.13], [0.03, -0.25, 0.12], [0.05, 0.04, -0.19]]}, {"site": "C2", "mean": 0.03, "tensor": [[0.1, 0.03, 0], [-0.13, -0.09, -0.05], [0.05, 0.08, 0.08]]}, {"site": "C3", "mean": 0.06, "tensor": [[-0.05, -0.09, 0.02], [0.08, 0.15, 0.07], [0.07, 0.07, 0.09]]}, {"site": "C4", "mean": -0.21, "tensor": [[-0.24, -0.01, 0.07], [0, -0.2, 0.06], [0.05, 0, -0.18]]}, {"site": "C5", "mean": 0.88, "tensor": [[2.5, 0.55, 0.88], [0.43, -0.02, 0.13], [0.63, 0.11, 0.15]]}, {"site": "O1", "mean": -1.45, "tensor": [[-1.33, 0.3, -0.54], [0.41, -1.44, 0.74], [-0.51, 0.49, -1.59]]}, {"site": "O2", "mean": -1.2, "tensor": [[-0.9, 0.08, 0.13], [0.09, -1.17, -0.54], [0.01, -0.44, -1.52]]}, {"site": "S1", "mean": -0.78, "tensor": [[-1.55, -0.15, -0.19], [-0.14, -0.31, -0.09], [-0.16, -0.09, -0.47]]}, {"site": "S2", "mean": 2.46, "tensor": [[2.2, -0.16, 0.24], [-0.54, 2.38, -0.2], [0.38, 0.06, 2.79]]}], "infrared_active_frequencies_cm-1": [54, 64, 76, 86, 95, 100, 113, 121, 124, 164, 193, 223, 276, 333, 374, 402, 438, 467, 473, 523, 560, 663, 725, 802, 826, 890, 919, 924, 974, 1002, 1036, 1084, 1098, 1137, 1209, 1219, 1256, 1289, 1295, 1327, 1349, 1423, 1442, 1476, 1484, 2142, 3038, 3049, 3063, 3071, 3113, 3118, 3135, 3139], "permittivity_that_each_adds": [0.02, 0.1, 0.16, 0.12, 0.14, 0.11, 0.35, 0.12, 0.17, 0.02, 0.02, 0.11, 0.0, 0.0, 0.01, 0.01, 0.04, 0.0, 0.0, 0.01, 0.01, 0.0, 0.02, 0.0, 0.0, 0.0, 0.0, 0.0, 0.0, 0.0, 0.0, 0.02, 0.01, 0.01, 0.0, 0.0, 0.02, 0.0, 0.01, 0.0, 0.0, 0.0, 0.0, 0.0, 0.0, 0.02, 0.0, 0.0, 0.0, 0.0, 0.0, 0.0, 0.0, 0.0], "other_optical_frequencies_cm-1": [53, 74, 84, 94, 103, 106, 123, 126, 130, 142, 162, 201, 270, 336, 370, 400, 442, 465, 487, 526, 561, 661, 726, 805, 828, 889, 914, 924, 976, 1000, 1036, 1080, 1096, 1137, 1213, 1224, 1266, 1284, 1296, 1328, 1350, 1427, 1444, 1480, 1486, 2138, 3039, 3049, 3063, 3071, 3112, 3118, 3134, 3140], "highest_polar_longitudinal_frequency_cm-1": 3139}, "structure": {"cell": {"a": 5.957, "b": 8.532, "c": 9.362, "alpha": 121.98, "beta": 99.22, "gamma": 93.58}, "sites": [["N", "2i", 0.3613, 0.1417, 0.1524], ["H", "2i", 0.018, 0.4406, 0.8013], ["H", "2i", 0.0156, 0.74, 0.4233], ["H", "2i", 0.3079, 0.4932, 0.3434], ["H", "2i", 0.3468, 0.4775, 0.0785], ["H", "2i", 0.4296, 0.1066, 0.7016], ["H", "2i", 0.3781, 0.4193, 0.778], ["H", "2i", 0.4388, 0.7326, 0.4727], ["H", "2i", 0.4215, 0.761, 0.0759], ["Cd", "1a", 0, 0, 0], ["C", "2i", 0.0993, 0.6773, 0.3148], ["C", "2i", 0.3315, 0.6228, 0.3466], ["C", "2i", 0.4435, 0.6007, 0.202], ["C", "2i", 0.4311, 0.7788, 0.2009], ["C", "2i", 0.4382, 0.807, 0.8038], ["O", "2i", -0.0102, 0.8138, 0.1203], ["O", "2i", 0.2145, 0.0366, 0.423], ["S", "2i", 0.1609, 0.729, 0.7355], ["S", "2i", 0.1673, 0.8497, 0.2677]], "relaxed_in": "r²SCAN+rVV10", "starting_structure": "a measured one from the Crystallography Open Database"}, "ground_state": {"method": "r²SCAN+rVV10", "program": "dft", "energy_above_hull_meV_per_atom": 218, "magnetic_order": "none"}, "notes_on_the_results": {"notes": ["Of the 1.66 that the ions add to the mean permittivity, 0.35 comes from the vibration at 113 cm⁻¹ (kinetic energy 27% O, 23% C, 19% N and 18% Cd), 0.17 from that at 124 cm⁻¹ (51% N, 21% C and 10% O) and 0.16 from that at 76 cm⁻¹ (35% S, 21% O, 19% C and 17% N). The lowest vibration that adds 0.1 or more is at 64 cm⁻¹ (38% Cd, 24% C and 23% S), and adds 0.10. The polar vibrations' mean frequency, weighted by what each adds and taken over inverse squares, is 106 cm⁻¹. That leaves out those under 64 cm⁻¹, which together add only 0.02.", "The lowest optical vibration's kinetic energy is 39% O, 38% S and 18% C, and the highest one's 90% H.", "The structure's symmetry forbids piezoelectricity.", "The remaining notes are on the crystal's structure and ground state.", "Its volume ends 8% smaller than in the measured structure from which it began. The calculation leaves out thermal and zero-point expansion."], "on_the_method": {"known_error": "In our tests against measurements, in r²SCAN, electronic permittivities of main-group and closed-shell compounds were typically 4% too high (65 crystals), and static ones under 20 were 4% off (85, mostly measured at room temperature), but no tested crystal was molecular or hydrogen-bonded."}}, "run_times": {"this_property": ["r²SCAN+rVV10 finite-difference Γ-point phonons with their ground state (37 atoms, 36 k-points): 13 min on 16 vCPUs (Intel Xeon).", "r²SCAN DFPT permittivity and Born charges with their ground state (37 atoms, 36 k-points, further k-points of its own for the field's response): 17 s on 16 vCPUs (Intel Xeon).", "Together these used 3.6 vCPU-hours."]}}